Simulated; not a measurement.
{"material": "amorphous Al₄₃B₃₁Si₁₈Ba₈ oxynitride with 34% N", "nominal_atomic_percent": {"Al": 18.5, "B": 13.33, "Ba": 3.44, "N": 19.38, "O": 37.61, "Si": 7.74}, "how_its_cells_were_made": "The learned potential PET-MAD-S 1.6 cooled 6 melts of about 98 atoms (starting temperature 3800 to 4400 K) at 100 to 120 K/ps, with its pressure corrected to DFT's, to 45% of their starting temperature, and then to 300 K in a few ps. VASP, in r²SCAN+rVV10 without spin, then relaxed each glass's atoms and volume at 0 K. Springs kept the hot anions from pairing. So fast a quench leaves more disorder than a real glass has, and the composition may really crystallise or unmix.", "caution": "Some of these results are doubtful; see the notes after them.", "cell": "Number 6 of 6. One cell's values scatter about the glass's.", "atoms_in_the_cell": {"Al": 18, "B": 13, "Ba": 3, "N": 19, "O": 37, "Si": 8}, "structure": {"method": "A learned potential's quench, last relaxed in r²SCAN+rVV10 by our DFT code.", "cubic_cell_side_angstrom": 10.654, "positions_angstrom": {"Al": [[7.58, 4.36, 2.53], [1.62, 2.37, 7.77], [4.34, 6.78, 9.8], [3.19, 2.51, 2.33], [0.98, 2.13, 4.33], [6.49, 0.87, 9.96], [6.74, 10.57, 7.23], [1.86, 7.78, 8.26], [10.24, 3.65, 10.28], [6.88, 7.67, 8.57], [8.8, 2.17, 7.97], [8.48, 7.69, 3.3], [1.25, 7.46, 3.37], [5.01, 4.79, 3.62], [7.79, 9.1, 0.58], [3.68, 10.65, 8.17], [8.33, 0.48, 2.35], [6.29, 3.21, 5.74]], "B": [[5.13, 9.2, 10.09], [5.9, 2.15, 3.55], [6.78, 0.77, 4.76], [8.71, 4.32, 6.19], [9.86, 6.29, 5.01], [2.43, 6.46, 5.86], [4.5, 0.43, 5.48], [5.77, 2.6, 1.12], [4.48, 5.11, 6.2], [7.15, 8.28, 5.89], [10.48, 9.61, 3.09], [0.24, 1.49, 6.32], [9.87, 2.54, 1.5]], "Ba": [[1.33, 10.62, 0.09], [6.61, 4.38, 9.14], [10.02, 9.24, 6.25]], "N": [[5.5, 1.52, 4.96], [6.46, 3.48, 3.88], [10.17, 7.33, 4.22], [2.21, 6.33, 4.46], [1.07, 9.47, 3.55], [5.33, 2.22, 10.46], [7.41, 7.96, 4.68], [7.14, 8.76, 7.18], [2.02, 1.38, 3.11], [3.5, 10.41, 4.89], [2.98, 1.59, 8.73], [3.38, 4.2, 2.99], [10.53, 1.51, 7.67], [9.41, 5.37, 5.83], [7.44, 1.03, 8.46], [7.96, 3.28, 6.57], [4.06, 8.46, 10.62], [9.49, 3.94, 1.4], [9.19, 9.52, 2.67]], "O": [[9.46, 1.75, 2.51], [4.93, 0.13, 6.87], [6.24, 5.63, 2.64], [5.44, 6.74, 8.46], [0.84, 5.69, 2.45], [8.71, 5.87, 2.69], [3.6, 4.13, 9.69], [2.66, 6.42, 9.22], [5.47, 6.17, 0.35], [8.31, 6.81, 9.14], [7.27, 7.85, 1.74], [3.28, 5.62, 6.6], [1.02, 4.62, 10.38], [2.11, 7.75, 1.79], [6.87, 3.35, 1.23], [2.81, 2.21, 0.66], [9.28, 8.92, 10.4], [6.48, 8.74, 10.03], [7.39, 0.18, 0.81], [4.71, 7.71, 2.43], [0.22, 7.69, 8.84], [7.01, 0.97, 3.41], [1.73, 7.4, 6.58], [10.3, 1.16, 5.13], [9.97, 6.54, 0.52], [2.51, 9.39, 8.39], [9.04, 3.52, 9.09], [7.55, 0.23, 5.67], [5.1, 5.63, 5.11], [10.48, 2.03, 0.37], [5.02, 10.41, 9.47], [3.36, 9.98, 2.13], [0.88, 3.82, 4.11], [5.08, 2.1, 2.3], [1.56, 4.09, 7.98], [1.59, 1.96, 6.05], [5.1, 4.0, 6.79]], "Si": [[2.16, 4.81, 9.27], [5.9, 6.9, 1.72], [10.04, 5.49, 1.76], [1.94, 4.91, 3.57], [2.57, 10.51, 3.52], [9.65, 7.44, 9.85], [3.52, 8.45, 1.59], [3.69, 2.48, 9.99]]}}, "density": {"method": "The volume that VASP's r²SCAN+rVV10 gave after the learned potential's quench.", "known_error": "It was 4% from the measured density (root mean square) in 45 oxide glasses and dense films.", "g_per_cm3": 2.91}, "thermal_conductivity": {"method": "Calculated by the harmonic theory of Allen and Feldman, in r²SCAN+rVV10 without spin, by our plane-wave PAW DFT code. That relaxed the cell's atoms again at its volume, to 0.003 eV/Å, and found its force constants by perturbation theory, at 500 eV and Γ. They were interpolated to 4×4×4 wavevectors, with the long-ranged forces of the Born charges. A mode's diffusivity sums its couplings to the others by the heat flux, and we gave that sum's delta function a Gaussian's standard deviation of 1.7 meV, which is four spacings of the lower half of the modes. The modes have Bose–Einstein statistics, and the structure is frozen at every temperature. Anharmonicity, the long free paths of sound waves, any electrons' heat and a film's interfaces are left out.", "known_error": "It usually reads low, and it failed its check on films. For about 55 bulk oxide glasses at room temperature, it gave a median 0.8 of the measured value, and 0.65 to 1.1 for eight in ten. About a quarter of those were measured as diffusivities, which we multiplied by our own heat capacities. For 19 oxide and nitride films the median was 0.8 too, but that range was 0.5 to 1.6, and it predicted the changes between one laboratory's films no better than assuming none. In–Zn and In–Ga–Zn oxides read 0.45 to 0.75, and no oxide of Hf or Zr could be checked. Other temperatures are nearly unchecked, and the cold values can be much lower still, as Si₃N₄'s was at 100 K.", "at_300_k_w_per_m_k": 0.88, "along_x_y_and_z_at_300_k_w_per_m_k": [0.921, 0.85, 0.871], "by_temperature_w_per_m_k": {"100 K": 0.397, "150 K": 0.583, "200 K": 0.715, "250 K": 0.811, "300 K": 0.88, "400 K": 0.972, "500 K": 1.03, "600 K": 1.06}}, "dielectric_response": {"method": "Perturbation theory in r²SCAN+rVV10 by our DFT code, on a shifted 2×2×2 mesh, with the ions' part from the harmonic modes at Γ. One soft mode can dominate that part in a cell.", "known_error": "These weren't themselves checked against measurements. In 356 oxide cells both constants were a median 2% above those of a method in VASP, whose static constant erred by about 25% against measured oxides. That one was 1.6 to 1.8 times too high for five of nine films with much La or Zr, and only 0.4 to 0.6 of the four highest measured constants, those of Nb₂O₅, SrTa₂O₆, LaLuO₃ and a bismuth borate.", "electronic_dielectric_constant": 2.98, "static_dielectric_constant": 7.66, "mean_born_charges_e": {"Al": 2.69, "B": 1.9, "Ba": 2.68, "N": -2.12, "O": -1.81, "Si": 3.23}}, "notes_on_the_results": {"caution": ["In this cell, as last relaxed in r²SCAN+rVV10 by our DFT code, boron has only two neighbours within 2 Å at 4 of 13 sites. The learned potential's fast quench often leaves such atoms, which a real glass needn't have. In r²SCAN+rVV10, cells with them typically have a harmonic mode at 1,800 to 2,100 cm⁻¹, which cells without them lack."]}, "run_times": ["r²SCAN+rVV10 relaxation, perturbation theory with a field and Allen–Feldman sums in our DFT code (98 atoms): 384 s on 16 vCPUs (AMD EPYC)."]}